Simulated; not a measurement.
{"defect": "a vacancy of Si", "passivant": "4 H", "place": "3.4 Å into the Si from interface 1, Si(001) under SiO₂", "stack": "SiO₂ on Si(001) (model 3)", "series": ["H at one Si vacancy (at Si85, a vacancy of Si) in a stack of SiO₂ on Si(001) (model 3), by the number of passivating atoms"], "model": "The clean cell has 208 atoms and is 10.9 × 10.9 Å in the plane. It repeats 18 Å of Si and 12 Å of amorphous SiO₂, with no vacuum. In the plane the Si has r²SCAN's lattice constant (a = 5.444 Å). The film is one small, fully bonded network of about 2.2 g/cm³, which stands in for the glass. The channel's atoms with one, two and three bonds to O number 2, 5 and 2 at interface 1, and 2, 5 and 0 at interface 2. The cell is one of 48 networks that were annealed by switching bonds under a model of springs, with six H atoms on chosen sorts of site. The learned potential PET-MAD relaxed the lowest, and r²SCAN chose among eight for a low energy, a clean gap, a small field in the channel and a usual density. The cell was aged until 47 anneals and pushes with PET-MAD proposed nothing that r²SCAN put 0.01 eV lower. r²SCAN then relaxed its atoms and its period. A real interface has many local structures, and this is only one. The disorder of so small a cell leaves a built-in field of about 0.5 V/nm in the film, in HSE06, which shifts its levels with depth.", "method": "Plane-wave PAW DFT in our DFT code, with waves that fade out about a cutoff of 510 eV and end at 561, the one k-point (¼, ¼, ¼) and 0.01 eV of Gaussian smearing. The meta-GGA r²SCAN and the screened hybrid HSE06 each relaxed all the atoms, at a fixed lattice. The learned potential PET-MAD, which knows no charge, relaxed 70 starts of the bare defect and 56 with the passivant, and proposed their forms. Rough neutral single points, and then the relaxed states' orbitals, suggested which charges could be stable with the Fermi level between about -0.2 and 1.4 eV on HSE06's scale below. No charge past ±4 was tried, nor past ±2 in a cell that differs from the clean one only by an O atom or an added H. r²SCAN relaxed the likeliest forms, and any that were built by rule, with the charge +4, +3, +2, +1, 0, −1, −2, −3 or −4 when bare and +2, +1 or 0 with the passivant. In each charge that the bare defect or the passivated one held, it also relaxed any new form among the lowest two that another learned potential found from those forms and 32 or more distortions. For the bare and the passivated defect that search had two rounds, whose starts and forms are counted together, repeats included. The second had more and other distortions, and handed up to twice as many forms to r²SCAN. HSE06 relaxed the lowest of them, and further starts. Each charge's lowest state was then solved again with a free spin and a search for lower electronic states. A charge counts only if it stays at the defect, and its periodic images are removed by this study's own solution of Komsa and Pasquarello's model for layered dielectrics. The single points are only of the charges that HSE06 holds. So small a cell can't show a shallow level. A layer's band edges are calculated apart, in the same functional on a k-mesh, and lined up by the potential at its inner atoms. They are the bulk material's, and lack a thin layer's confinement, though a monolayer's are those of the lone sheet. A crystal's have r²SCAN's shift from spin–orbit coupling, which nothing else has, and a glass's lie in the tails of its bands. No energy has vibrations or temperature.", "known_errors": "Against 10 measured activation energies of H₂'s reaction with dangling bonds and of the H's loss, with zero-point terms, HSE06 was 0.35 eV off on average (16% of their size). That missed our marks, but beat predicting no change between like cases. The others' mean misses were: HISS 0.36 eV (17%), r²SCAN 0.39 eV (18%). At the Si and Ge of a channel, its barriers counted from H₂ in the gas were on average 0.33 eV too low (21%), and its energies to free an H atom 0.48 eV too high (18%). Some of the measured barriers count from H₂ dissolved in the oxide, which could move that first error by 0.1 eV (6%) either way. Those are all in Si, SiGe, SiC or SiO₂, and no other material's, passivant's or step's energy was checked. r²SCAN's anharmonic X–H stretches were on average 2.6% from 12 measured ones, some of them on free surfaces. That failed our check, as it did no better between like cases than predicting no change. Against 10 measured levels of dangling bonds at Si and SiC under SiO₂, HSE06 was 0.58 eV off on average (28% of the gap). That failed our check, as it did no better between like cases than predicting no change. On Si its +1/0 levels were on average 0.31 eV too low (28%), and its 0/−1 levels 0.13 eV too high (12%). On SiC those of a C adatom over a second-layer C, which may not be the measured centre, were 2.01 eV too high (62%). Against 46 measured levels of main-group defects in bulk crystals, placed in the middle of such stacks' channels, HSE06 gave a value for 43, and was 0.13 eV off on average (7% of the gap). That missed our marks, but beat predicting no change between like cases. Against 24 measured levels of transition metals placed likewise, HSE06 was 0.18 eV off on average (13% of the gap). That passed our check. Against 9 measured levels in insulators, which are less surely assigned, HSE06 gave a value for 7, and was 0.54 eV off on average (8% of the insulator's calculated gap), mostly too low. That missed our marks, but beat predicting no change between like cases. Against 36 measured valence offsets at insulators, HSE06 was 0.73 eV off on average (36% of their size), mostly too low. That missed our marks, but beat predicting no change between like cases. HSE06's isotropic hyperfine couplings were a median of 22% from 9 measured ones. That missed our marks, but beat predicting no change between like cases. This stack's HSE06 barrier for holes from Si into amorphous SiO₂, as a mean over its interfaces, is 0.69 eV (15%) under the median of 4 laboratories' measurements. This stack's HSE06 barrier for electrons from the valence edge of Si into amorphous SiO₂, as a mean over its interfaces, is 0.55 eV (13%) under the median of 2 laboratories' measurements. A 4×4 k-mesh moved r²SCAN's formation energies of seven defects by up to 0.03 eV (about 1%) in a stack on Si that is 12 Å wide, and a Si vacancy's by 0.18 eV (about 5%) in one of 11 Å. The search for forms had one round unless the method says two, and it can miss a lower one, above all in a glass. After one round, a harder search put some charge over 0.1 eV lower in r²SCAN in 18 of 70 random defects, by 0.55 eV on average (19% of those formation energies) and up to 1.3. After two, a third round did so in 8 of 50 others, by 0.47 eV on average (23% of those formation energies) and up to 1.0. A state with fewer than two unpaired electrons had our DFT code's light search for lower electronic states, and its standard one lowered none of 180 such states. In 139 defects, VASP's r²SCAN levels on the same structures differed by 0.02 eV on average (0.8% of the first layer's HSE06 gap). In 73 cases drawn at random, a wider search from another seed found a passivated form over 0.1 eV lower in r²SCAN for 21, by up to 3.44 eV (74% of its binding energy). In 69 cases, VASP's r²SCAN binding energy on the same structures differed by 0.03 eV on average (0.5%).", "notes": ["The lone interstitial: In HSE06's charge +1 it brings the new bonds Si55–H209 and Si64–H209. In HSE06's charge −1 it brings the new bond Si64–H209.", "Bare: In r²SCAN charge +1 lies 0.15 eV lower, by its relaxation alone, once the defect has moved to a site nearby, which isn't counted here.", "Bare: In r²SCAN charge 0 lies 0.69 eV lower, by its relaxation alone, once the defect has moved to a site nearby, which isn't counted here.", "Bare: In r²SCAN charge +2 is the lowest in part of the gap, by its relaxation alone, once the defect has moved to a site nearby, which isn't counted here.", "Bare: In HSE06 these atoms have left their sites in the clean stack, by up to 2.1 Å: in charge 0, −1 and −2, Si95 and Si98. The energies and levels of such a charge include that rearrangement.", "Bare: In charge −2 the atoms ended in different forms in HSE06 and r²SCAN, so part of their difference is one of structure.", "Bare: At a level outside the gap of Si, one of the two charges would in time give its carrier to those bands. It stays at the defect here, since this thin cell's gap is wider or its own atoms hold it.", "With the passivant: Other charges were tried only in r²SCAN, which gave none that HSE06 took up. This cell can't show a shallow level."], "conventions": "Edges, levels and orbitals count from each functional's own valence edge of Si, where that layer comes nearest to the bare defect, though a lone interstitial inside that layer counts from the edge at its own place. A built-in field makes that edge vary with depth, which moves any energy that changes the charge. A binding energy is what it takes to remove the passivant, and a reaction energy is negative where passivation gives energy off. An energy at an edge or at mid-gap has the Fermi level there in Si, and each defect in its lowest held charge. Atoms keep their numbers in the clean stack, added ones follow those, and z runs across the layers. Each near atom is at its periodic image nearest the defect, so a bond may cross the cell's edge. An IAO charge is an atom's charge in our DFT code's intrinsic atomic orbitals.", "band_edges_eV": {"HSE06": {"Si": {"valence": 0.0, "conduction": 1.13}, "amorphous SiO₂": {"valence": -3.42, "conduction": 4.05}}, "HISS": {"Si": {"valence": 0.0, "conduction": 1.41}, "amorphous SiO₂": {"valence": -3.92, "conduction": 4.62}}, "TASK": {"Si": {"valence": 0.0, "conduction": 1.0}, "amorphous SiO₂": {"valence": -3.23, "conduction": 5.27}}, "r²SCAN": {"Si": {"valence": 0.0, "conduction": 0.76}, "amorphous SiO₂": {"valence": -2.84, "conduction": 3.52}}, "G₀W₀ from HSE06, in the bulk crystal, on HSE06's scale, with no like correction to the defect's levels": {"known_error": "G₀W₀'s edges aren't shown to be better than the hybrids'. It has no vertex terms or vibrations, its gap of Si is 1.41 eV, or 26% over the 1.12 measured at room temperature, and a start from r²SCAN made seven crystals' gaps 6 to 15% narrower.", "Si": {"valence": -0.55, "conduction": 0.86}}}, "binding_energy_eV": {"against 4 free H atoms": {"with both in charge 0": {"HSE06": 11.82, "HISS": 12.43, "r²SCAN": 12.09}, "at the valence edge": {"HSE06": 11.82, "HISS": 12.43, "r²SCAN": 12.09}, "at mid-gap": {"HSE06": 11.82, "HISS": 12.43, "r²SCAN": 12.09}, "at the conduction edge": {"HSE06": 11.6, "HISS": 12.15, "r²SCAN": 11.93}}, "against 4 separate atoms of interstitial H, as found at one place 8.3 Å into the Si": {"at the valence edge, where HSE06 gives that the charge +1": {"HSE06": 6.29, "r²SCAN": 7.03}, "at mid-gap, where HSE06 gives that the charge +1": {"HSE06": 8.54, "r²SCAN": 8.54}, "at the conduction edge, where HSE06 gives that the charge −1": {"HSE06": 7.63, "r²SCAN": 8.16}}}, "reaction_energy_at_mid-gap_eV": {"exchanging atoms with H₂ molecules": {"HSE06": -2.76, "HISS": -3.38, "r²SCAN": -2.75}}, "effect on the gap of Si": {"bare, it has a deep level in the gap; with the passivant, it is neutral across the gap": ["HSE06", "HISS", "r²SCAN"]}, "lowest_held_charges_as_the_Fermi_level_rises_through_that_gap": {"bare": {"HSE06": ["0", "−1"], "HISS": ["0", "−1"], "TASK": ["0", "−1"], "r²SCAN": ["0", "−1"]}, "passivated": {"HSE06": ["0"], "HISS": ["0"], "r²SCAN": ["0"]}}, "charge_transition_levels_eV": {"bare": {"0/−1": {"HSE06": 0.91, "HISS": 1.13, "TASK": 0.7, "r²SCAN": 0.6}, "−1/−2": {"HSE06": 1.3, "HISS": 1.64, "TASK": 1.17, "r²SCAN": 1.03}}, "passivated": "No deep level was found."}, "agreement_of_the_functionals": {"spread_of_the_binding_energy_at_mid-gap": "0.61 eV, or 5% of HSE06's binding energy", "all_give_the_reaction_with_the_elements_one_sign": true, "all_give_one_effect_on_the_gap": true}, "bare_at_mid-gap_in_HSE06": [{"charge": "0", "net_spin_moment_mu_B": 0, "atoms": [{"atom": "Si80", "bonds_angstrom": {"Si70": 2.374, "Si88": 2.381, "Si71": 2.54}, "bond_angles_degrees": [96.3, 100.9, 112.9], "iao_charge": 0.0, "iao_charge_in_the_clean_stack": 0.01}, {"atom": "Si94", "bonds_angstrom": {"Si86": 2.34, "Si102": 2.36, "Si101": 2.486}, "bond_angles_degrees": [93.6, 97.2, 98.9], "iao_charge": -0.13, "iao_charge_in_the_clean_stack": -0.12}, {"atom": "Si95", "bonds_angstrom": {"O203": 1.622, "O208": 1.667, "Si98": 2.355, "Si103": 2.448}, "bond_angles_degrees": [100.9, 102.5, 104.5, 111.1, 117.9, 119.4], "iao_charge": 1.07, "iao_charge_in_the_clean_stack": -0.11}, {"atom": "Si77", "bonds_angstrom": {"Si82": 2.341, "Si66": 2.353, "Si69": 2.475, "Si98": 2.524}, "bond_angles_degrees": [88.1, 95.2, 101.8, 103.0, 113.6, 153.7], "iao_charge": -0.01, "iao_charge_in_the_clean_stack": 0.0}, {"atom": "Si84", "bonds_angstrom": {"Si76": 2.32, "Si79": 2.338, "Si92": 2.382, "Si98": 2.42}, "bond_angles_degrees": [89.2, 102.7, 111.3, 112.0, 120.1, 121.1], "iao_charge": -0.03, "iao_charge_in_the_clean_stack": 0.0}, {"atom": "Si98", "bonds_angstrom": {"Si95": 2.355, "Si90": 2.402, "Si84": 2.42, "Si77": 2.524}, "bond_angles_degrees": [83.4, 90.1, 96.6, 110.3, 110.8, 157.9], "iao_charge": -0.14, "iao_charge_in_the_clean_stack": 1.06}, {"atom": "O203", "bonds_angstrom": {"Si123": 1.61, "Si95": 1.622}, "bond_angles_degrees": [141.6], "iao_charge": -0.91, "iao_charge_in_the_clean_stack": -0.91}, {"atom": "O208", "bonds_angstrom": {"Si99": 1.661, "Si95": 1.667}, "bond_angles_degrees": [151.7], "iao_charge": -0.87, "iao_charge_in_the_clean_stack": -0.88}], "distances_across_the_defect_angstrom": {"Si80–Si94": 2.79, "Si94–Si77": 3.72, "Si80–Si77": 3.76, "Si94–Si95": 4.67, "Si95–Si77": 4.79, "Si80–Si95": 5.11}, "new_bonds_angstrom": {"Si77–Si98": 2.52, "Si84–Si98": 2.42, "Si95–O203": 1.62, "Si95–O208": 1.67}, "broken_bonds_angstrom": {"Si84–Si95": 3.38, "Si98–O203": 3.31, "Si98–O208": 3.13}, "largest_move_of_a_host_atom_angstrom": {"within 5 Å": 2.05, "beyond": 0.39}, "localised_orbitals": [{"eV": 1.16, "spin": "both", "filling": 0.0, "share_on_the_near_atoms": 0.6, "largest_shares": {"Si80": 0.17, "Si94": 0.14, "Si71": 0.09, "Si64": 0.04}}], "included_correction_for_periodic_images_eV": 0.0}], "passivated_in_HSE06": [{"charge": "0", "net_spin_moment_mu_B": 0, "atoms": [{"atom": "H209", "bonds_angstrom": {"Si80": 1.475}, "iao_charge": -0.08}, {"atom": "H210", "bonds_angstrom": {"Si94": 1.473}, "iao_charge": -0.09}, {"atom": "H211", "bonds_angstrom": {"Si95": 1.477}, "iao_charge": -0.09}, {"atom": "H212", "bonds_angstrom": {"Si77": 1.482}, "iao_charge": -0.09}, {"atom": "Si80", "bonds_angstrom": {"H209": 1.475, "Si70": 2.343, "Si88": 2.345, "Si71": 2.351}, "bond_angles_degrees": [102.7, 105.1, 110.0, 112.3, 112.9, 113.0], "iao_charge": 0.1, "iao_charge_in_the_clean_stack": 0.01}, {"atom": "Si94", "bonds_angstrom": {"H210": 1.473, "Si86": 2.317, "Si101": 2.318, "Si102": 2.327}, "bond_angles_degrees": [105.7, 106.2, 108.5, 108.9, 112.7, 114.9], "iao_charge": 0.0, "iao_charge_in_the_clean_stack": -0.12}, {"atom": "Si95", "bonds_angstrom": {"H211": 1.477, "Si98": 2.265, "Si84": 2.343, "Si103": 2.352}, "bond_angles_degrees": [100.1, 103.3, 109.1, 109.4, 110.8, 123.9], "iao_charge": 0.0, "iao_charge_in_the_clean_stack": -0.11}, {"atom": "Si77", "bonds_angstrom": {"H212": 1.482, "Si66": 2.339, "Si82": 2.347, "Si69": 2.354}, "bond_angles_degrees": [102.3, 106.2, 109.0, 109.4, 114.1, 115.3], "iao_charge": 0.1, "iao_charge_in_the_clean_stack": 0.0}], "distances_across_the_defect_angstrom": {"Si80–Si95": 4.1, "Si80–Si94": 4.14, "Si80–Si77": 4.14, "Si94–Si77": 4.19, "Si94–Si95": 4.49, "Si95–Si77": 4.51}, "new_bonds_angstrom": {"Si77–H212": 1.48, "Si80–H209": 1.47, "Si94–H210": 1.47, "Si95–H211": 1.48}, "largest_move_of_a_host_atom_angstrom": {"within 5 Å": 0.3, "beyond": 0.14}, "included_correction_for_periodic_images_eV": 0.0, "near_atoms_angstrom": {"H209": [0.51, 0.38, -0.88], "H210": [0.58, -0.64, 0.78], "H212": [-0.76, -0.72, -0.62], "H211": [-0.29, 1.01, 0.75], "Si80": [1.4, 1.32, -1.59], "Si94": [1.53, -1.65, 1.29], "Si95": [-1.33, 1.81, 1.43], "Si77": [-1.56, -1.58, -1.53], "Si88": [2.64, 2.57, -0.05], "Si98": [-2.78, 0.43, 2.48], "Si84": [-2.75, 2.75, -0.18], "Si86": [2.61, -2.88, -0.34], "Si71": [-0.04, 2.65, -2.9], "Si70": [2.72, -0.1, -2.9], "Si66": [-2.79, -0.12, -2.89], "Si82": [-2.83, -2.86, -0.03], "Si69": [-0.12, -2.84, -2.89], "Si101": [0.29, -3.1, 2.61], "Si102": [3.2, -0.56, 2.48], "O203": [-1.98, -0.23, 3.73], "Si103": [-0.1, 3.07, 2.99], "Si90": [-3.91, -1.24, 1.33], "Si96": [1.25, 3.98, 1.26], "O171": [-0.23, -2.21, 3.87], "H109": [2.79, -0.16, 3.84]}}], "hydrogen's_vibrations_in_r²SCAN": {"charge": "0", "stretches_with_only_that_bond's_atoms_moving_per_cm": [{"bond": "Si77–H212", "length_angstrom": 1.482, "with_H": {"harmonic": 2217, "anharmonic_fundamental": 2145}, "with_D": {"harmonic": 1595, "anharmonic_fundamental": 1558}}], "harmonic_modes_of_its_H_with_all_other_atoms_held_per_cm": [507, 535, 545, 602, 606, 626, 634, 677, 2180, 2220, 2229, 2256], "their_zero_point_energy_eV": {"H": 0.844, "D": 0.597}}, "charges_tried_and_not_held_with_the_passivant": {"r²SCAN": {"+2": "a hole lay in the stack's own filled states, wholly or in part", "+1": "a hole lay in the stack's own filled states, wholly or in part"}}, "run_times": ["r²SCAN relaxation in our DFT code, 111 runs (207 to 211 atoms): 37 to 1,988 s each on 16 vCPUs (AMD EPYC, AMD EPYC 9755, AMD EPYC 9R45, Intel Xeon, Intel Xeon 6975P-C, Intel Xeon Platinum 8259CL, Intel Xeon Platinum 8488C).", "search of the defect's forms with the learned potential PET-MAD, 6 runs (207 to 211 atoms): 206 to 363 s each on 16 vCPUs (AMD EPYC, Intel Xeon).", "r²SCAN single point with a search for lower states in our DFT code, 13 runs (207 to 211 atoms): 67 to 714 s each on 16 vCPUs (AMD EPYC, Intel Xeon).", "r²SCAN rough single points on the proposed forms in our DFT code, 18 runs (207 to 211 atoms): 40 to 121 s each on 16 vCPUs (AMD EPYC, Intel Xeon, Intel Xeon 6975P-C, Intel Xeon Platinum 8259CL).", "relaxations with a learned potential, and not DFT, 18 runs (207 to 211 atoms): 4 to 13 s each on one shared H100.", "r²SCAN single point with a search for lower states in our DFT code, 3 runs (207 atoms): 19 to 22 s each on one H100.", "HSE06 relaxation in our DFT code (208 atoms): 17 s on one H200.", "HSE06 single point with a search for lower states in our DFT code (208 atoms): 27 s on one H200.", "HSE06 relaxation in our DFT code, 6 runs (207 atoms): 13 to 32 s each on one H100.", "HSE06 single point with a search for lower states in our DFT code, 4 runs (207 to 211 atoms): 27 to 29 s each on one H100.", "HISS single point with a search for lower states in our DFT code, 4 runs (207 to 211 atoms): 40 to 43 s each on one H100.", "HISS single point with a search for lower states in our DFT code (208 atoms): 50 s on one H200.", "TASK single point with a search for lower states in our DFT code, 3 runs (207 atoms): 10 to 11 s each on one H100.", "TASK single point with a search for lower states in our DFT code (208 atoms): 72 s on 16 vCPUs (AMD EPYC).", "r²SCAN relaxation in our DFT code (208 atoms): 11 s on one H100.", "HSE06 relaxation in our DFT code, 5 runs (209 to 211 atoms): 317 to 896 s each on 16 vCPUs (Intel Xeon, Intel Xeon 6975P-C, Intel Xeon Platinum 8488C).", "r²SCAN displacements of hydrogen in our DFT code (211 atoms): 831 s on 16 vCPUs (Intel Xeon).", "HSE06 single point with a search for lower states in our DFT code, 3 runs (209 atoms): 700 to 925 s each on 16 vCPUs (AMD EPYC)."]}